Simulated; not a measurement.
{"formula": "CmBr2", "space_group": "P6_3/mmc", "property": "band gap", "method": {"name": "HSE06, without phonons or spin–orbit coupling", "program": "dft", "known_error": "We have no test on such magnets, and in our tests on four magnetic dioxides of actinides HSE06 missed the measured gap by 0.3 eV on average."}, "notes": ["HSE06 with spin–orbit coupling isn't set up here for magnets.", "The remaining notes are on the crystal's structure and ground state.", "Nearly all the compounds of Cm from which the hull is built are copies of like elements' compounds, so a missing competing phase is likelier than usual.", "r²SCAN+rVV10 can choose the wrong magnetic order, or give one to a crystal that really has none."], "caution": "The crystal's structure or ground state is in some doubt; see the notes after the results.", "structure": {"cell": {"a": 3.877, "c": 13.989}, "sites": [["Cm", "2b", 0, 0, 0.25], ["Br", "4f", "1/3", "2/3", 0.1119]], "relaxed_in": "r²SCAN+rVV10", "starting_structure": "a guess, made by putting other elements into another crystal's structure, with its cell estimated from like compounds, by learned potentials and a fit to DFT's volumes"}, "values": {"band_gap_eV": 1.45, "gap_type": "indirect", "valence_top_at": "H", "conduction_bottom_at": "Γ", "least_direct_gap_eV": 1.7, "least_direct_gap_at": "A", "band_gap_with_spin_orbit_eV": null}, "ground_state": {"method": "r²SCAN+rVV10", "program": "dft", "energy_above_hull_meV_per_atom": 0, "band_gap_eV": 0.48, "band_gap_with_spin_orbit_eV": 0.47, "magnetic_order": "antiferromagnetic", "kind_of_order_is_decided_in_this_method": false}, "notes_on_the_results": {"notes": ["The remaining notes are on the crystal's structure and ground state.", "The magnetic order is undecided, since the lowest states are too close to rank with confidence.", "The gap depends on the order: in r²SCAN+rVV10 and on the same k-points, another state, with a net moment of 8.0 μB per formula unit, has a gap that is 0.24 eV narrower."]}, "run_times": {"this_property": ["HSE06 single point with band energies (6 atoms, 54 k-points, bands at 2 k-points, spin-polarised): 49 s on 16 vCPUs (Intel Xeon)."]}}